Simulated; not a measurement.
{"formula": "LiTlNpCl6", "space_group": "P-31c", "property": "phonon spectrum", "method": {"name": "harmonic phonons by finite displacements in r²SCAN+rVV10", "program": "Our DFT code for the forces and phonopy 4.13 for the interpolation, with our own scripts for the force constants and sums", "known_error": "In our tests of r²SCAN, 11 of 136 crystals with a measured structure had an imaginary mode, and in 7 crystals whose lowest mode was at 20i to 73i cm⁻¹, VASP's lay within 9 cm⁻¹ of it."}, "notes": ["The force constants are from frozen waves at 4 distinct wavevectors, on a superlattice that is at least 13 Å across.", "The LO–TO splitting is from Born charges and ε∞ found by perturbation theory in our DFT code with PBEsol+U, on the crystal as relaxed in PBEsol+U, with a U of 4 eV on Np, so the longitudinal modes and the highest frequency are less sure than the rest.", "The zone's boundary is listed only where a wave doubles the cell.", "The dispersion's lines are in the reciprocal axes of the conventional cell, and run from Γ up to the wave that doubles the primitive cell. A point with * is interpolated, which is least sure for the lowest branches, and can make a real mode imaginary. At ζ = 0 the longitudinal modes have their shift for that direction. A mode with * that lies below the lowest calculated one may be the interpolation's own error.", "A negative frequency is an imaginary one.", "The vibrations are calculated without spin–orbit coupling, which can shift them with such heavy atoms.", "We haven't tested the vibrations of any compound of Np, Pu, Am or Cm against measurement.", "The remaining notes are on the crystal's structure and ground state.", "A partly filled 5f shell has several states in r²SCAN, and a calculation can end in one that is up to 0.1 eV per atom above the lowest, with another gap and another ranking of the magnetic orders.", "The ground state's moments on neptunium are the spins alone, without the orbital moments that spin–orbit coupling brings. The real moments on neptunium, and their order, may be quite different, or they may vanish.", "r²SCAN puts the filled 5f levels of neptunium too high and the empty ones too low, so the real gap may be much wider than r²SCAN's, as it was by 1.5 to 2 eV in our tests of three dioxides.", "With spin–orbit coupling a gap in r²SCAN+rVV10 is usually too narrow, so it needn't be nearer the real one than the gap without.", "r²SCAN+rVV10 can choose the wrong magnetic order, or give one to a crystal that really has none."], "caution": "Some of these results are doubtful; see the notes after them.", "structure": {"cell": {"a": 6.699, "c": 13.656}, "sites": [["Li", "2c", "1/3", "2/3", 0.25], ["Tl", "2b", 0, 0, 0], ["Np", "2d", "2/3", "1/3", 0.25], ["Cl", "12i", -0.0049, 0.3671, 0.6413]], "relaxed_in": "r²SCAN+rVV10", "starting_structure": "a calculated one from the Alexandria database"}, "values": {"has_imaginary_modes": null, "highest_frequency_cm-1": 325, "optical_frequencies_at_gamma_cm-1": [27, 28, 28, 32, 35, 35, 43, 43, 51, 57, 57, 59, 59, 79, 79, 82, 82, 86, 86, 86, 89, 104, 112, 113, 113, 117, 117, 150, 150, 153, 153, 169, 169, 201, 202, 213, 213, 215, 215, 242, 242, 251, 251, 261, 261, 270, 270, 282, 298, 299, 325], "frequencies_at_zone_boundary_cm-1": {"M": [-8, 7, 15, 22, 30, 32, 35, 37, 38, 43, 52, 57, 57, 58, 61, 65, 74, 74, 79, 82, 89, 89, 92, 92, 108, 110, 114, 115, 116, 121, 141, 144, 148, 150, 171, 173, 197, 197, 217, 218, 225, 229, 246, 256, 260, 266, 272, 272, 273, 274, 280, 295, 301, 306], "L": [11, 11, 21, 21, 29, 29, 35, 35, 40, 40, 55, 55, 58, 58, 63, 63, 74, 74, 81, 81, 89, 89, 93, 93, 110, 110, 113, 113, 119, 119, 142, 142, 149, 149, 172, 172, 197, 197, 217, 217, 227, 227, 252, 252, 259, 259, 272, 272, 277, 277, 288, 288, 303, 303], "A": [17, 17, 17, 17, 21, 21, 41, 41, 41, 41, 44, 44, 58, 58, 58, 58, 80, 80, 84, 84, 84, 84, 88, 88, 114, 114, 115, 115, 115, 115, 151, 151, 151, 151, 169, 169, 201, 201, 214, 214, 214, 214, 246, 246, 246, 246, 267, 267, 267, 267, 298, 298, 325, 325]}, "dispersion_cm-1": {"(ζ, 0, 0)": {"ζ = 0": [0, 0, 0, 27, 28, 28, 32, 35, 36, 43, 45, 51, 57, 59, 59, 60, 79, 79, 82, 82, 86, 86, 86, 89, 104, 112, 113, 117, 117, 117, 150, 153, 153, 153, 169, 169, 201, 202, 213, 215, 215, 220, 242, 251, 251, 260, 261, 270, 270, 282, 298, 299, 306, 325], "ζ = 1/4*": [-11, 15, 20, 25, 30, 31, 35, 35, 38, 41, 45, 52, 56, 59, 61, 62, 74, 75, 82, 84, 87, 89, 90, 90, 106, 109, 113, 116, 116, 119, 147, 148, 150, 151, 170, 172, 199, 199, 215, 217, 223, 223, 246, 249, 251, 265, 267, 270, 273, 280, 296, 300, 304, 306], "ζ = 1/3*": [-12, 12, 16, 29, 30, 31, 32, 37, 38, 42, 50, 54, 55, 60, 60, 63, 73, 74, 81, 83, 88, 90, 90, 92, 108, 110, 112, 116, 116, 120, 144, 146, 149, 150, 171, 173, 198, 198, 216, 217, 224, 226, 246, 251, 254, 264, 268, 271, 276, 278, 293, 295, 301, 306], "ζ = 1/2": [-8, 7, 15, 22, 30, 32, 35, 37, 38, 43, 52, 57, 57, 58, 61, 65, 74, 74, 79, 82, 89, 89, 92, 92, 108, 110, 114, 115, 116, 121, 141, 144, 148, 150, 171, 173, 197, 197, 217, 218, 225, 229, 246, 256, 260, 266, 272, 272, 273, 274, 280, 295, 301, 306]}, "(ζ, ζ, 0)": {"ζ = 0": [0, 0, 0, 27, 28, 28, 32, 35, 36, 43, 45, 51, 57, 59, 59, 60, 79, 79, 82, 82, 86, 86, 86, 89, 104, 112, 113, 117, 117, 117, 150, 153, 153, 153, 169, 169, 201, 202, 213, 215, 215, 220, 242, 251, 251, 260, 261, 270, 270, 282, 298, 299, 306, 325], "ζ = 1/3*": [22, 22, 29, 29, 32, 32, 35, 36, 36, 38, 47, 49, 55, 55, 62, 62, 77, 77, 81, 81, 87, 87, 92, 94, 107, 111, 113, 113, 121, 121, 142, 142, 147, 148, 172, 172, 196, 196, 221, 222, 232, 232, 237, 252, 264, 264, 267, 267, 276, 276, 281, 297, 301, 301], "ζ = 1/2": [-8, 7, 15, 22, 30, 32, 35, 37, 38, 43, 52, 57, 57, 58, 61, 65, 74, 74, 79, 82, 89, 89, 92, 92, 108, 110, 114, 115, 116, 121, 141, 144, 148, 150, 171, 173, 197, 197, 217, 218, 225, 229, 246, 256, 260, 266, 272, 272, 273, 274, 280, 295, 301, 306]}, "(0, 0, ζ)": {"ζ = 0": [0, 0, 0, 27, 28, 28, 35, 35, 39, 43, 43, 51, 57, 57, 59, 59, 79, 81, 82, 82, 86, 86, 86, 89, 112, 113, 113, 117, 117, 117, 150, 150, 153, 153, 169, 169, 201, 202, 213, 213, 215, 215, 242, 242, 251, 251, 261, 261, 270, 270, 298, 299, 324, 325], "ζ = 1/4*": [9, 9, 11, 24, 24, 26, 37, 37, 40, 42, 42, 48, 57, 57, 59, 59, 80, 81, 83, 83, 85, 85, 87, 89, 113, 113, 113, 116, 116, 116, 151, 151, 152, 152, 169, 169, 201, 201, 213, 213, 214, 214, 243, 243, 249, 249, 263, 263, 269, 269, 298, 299, 325, 325], "ζ = 1/2": [17, 17, 17, 17, 21, 21, 41, 41, 41, 41, 44, 44, 58, 58, 58, 58, 80, 80, 84, 84, 84, 84, 88, 88, 114, 114, 115, 115, 115, 115, 151, 151, 151, 151, 169, 169, 201, 201, 214, 214, 214, 214, 246, 246, 246, 246, 267, 267, 267, 267, 298, 298, 325, 325]}}, "density_of_states": {"bin_width_cm-1": 20, "percent_of_modes": [4, 12, 9, 7, 11, 10, 1, 7, 4, 3, 4, 4, 6, 9, 4, 4, 0], "percent_imaginary": 0.4}, "mean_frequency_cm-1": null, "zero_point_energy_meV_per_atom": null, "vibrational_entropy_J_per_K_mol_atoms": null, "isochoric_heat_capacity_J_per_K_mol_atoms": null}, "ground_state": {"method": "r²SCAN+rVV10", "program": "our DFT code", "energy_above_hull_meV_per_atom": 16, "magnetic_order": "ferromagnetic", "kind_of_order_is_decided_in_this_method": false}, "notes_on_the_results": {"notes": ["It isn't settled whether any mode is imaginary. The lowest calculated mode is 8i cm⁻¹ at M. That mode's stiffness is within the calculation's noise of zero. It has 41% of its kinetic energy on Tl, 36% on Cl and 23% on Np, and moves the atoms mostly perpendicular to c. Cl moves furthest.", "The optical frequencies at Γ are without the shift of the longitudinal modes, which takes none above the highest.", "The sums over the modes don't count as values, since they need every mode to be real, which is in doubt. With every imaginary mode, which is 0.4% of all, taken as a real one of the same size, the sums over the zone give a mean frequency of 139 cm⁻¹, a zero-point energy of 25.8 meV per atom, and at 298 K an entropy of 43.1 and a heat capacity of 23.7 J/(K·mol of atoms). The lowest gap in the spectrum runs from 65 to 73 cm⁻¹.", "The forces are those of its calculated ferromagnetic order at 0 K.", "The remaining notes are on the crystal's structure and ground state.", "The magnetic order is undecided, since the lowest states are too close to rank with confidence.", "The gap depends on the order: in r²SCAN+rVV10 and on the same k-points, another state, with opposed spins and no net moment, has a gap that is 0.06 eV wider."]}, "run_times": {"this_property": ["Our DFT code, r²SCAN+rVV10 single point, 68 runs (spin-polarised): from 54 s (18 atoms, 96 k-points) to 70 min (54 atoms, 20 k-points) on 16 vCPUs, summing to 30 h.", "Our DFT code, r²SCAN+rVV10 single point, 11 runs (spin-polarised): from 11 min (36 atoms, 48 k-points) to 98 min (54 atoms, 20 k-points) on 32 vCPUs, summing to 7.7 h.", "Our DFT code, r²SCAN+rVV10 single point, with its SCF unconverged, 3 runs (spin-polarised): from 47 min (54 atoms, 20 k-points) to 65 min (36 atoms, 48 k-points) on 16 vCPUs, summing to 2.7 h.", "Our DFT code, PBEsol+U single point, 4 runs (18 atoms, spin-polarised): from 16 s (12 k-points, light settings) to 34 s (32 k-points) on 4 vCPUs (Intel Xeon), summing to 99 s.", "Our DFT code, PBEsol+U search for the lowest filling of the orbitals, 2 runs (18 atoms, 12 k-points, spin-polarised, light settings): 15 to 53 s each on 4 vCPUs (Intel Xeon).", "Our DFT code, PBEsol+U relaxation, 2 runs (18 atoms, spin-polarised): 14 s (75 k-points, 2 steps) and 42 s (32 k-points, 8 steps) on 16 vCPUs (AMD EPYC).", "Our DFT code, PBEsol+U single point with band energies, 2 runs (18 atoms, 75 k-points, spin-polarised): 22 s (bands at 17 k-points) and 31 s (bands at 29 k-points) on 16 vCPUs (Intel Xeon).", "Our DFT code, PBEsol+U DFPT permittivity and Born charges with their ground state (18 atoms, 32 k-points, spin-polarised): 2.7 min on 16 vCPUs (Intel Xeon).", "phonopy, phonon spectrum and thermal properties from given force constants (18 atoms): 3 s on 4 vCPUs (AMD EPYC).", "phonopy, phonon density of states from given force constants (18 atoms): 3 s on 4 vCPUs (Intel Xeon).", "phonopy, phonon dispersion from given force constants (18 atoms): 2 s on 4 vCPUs (Intel Xeon).", "Together these used 777 vCPU-hours."]}}